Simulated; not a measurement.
{"formula": "Tl3Bi3TiSe8", "space_group": "R-3m", "property": "orbital make-up of the electronic states", "method": {"name": "r²SCAN+rVV10, with Löwdin's projections of the states", "program": "our DFT code", "known_error": "In our tests on 61 crystals, our DFT code and VASP agreed within 0.05 eV on a centre and 1 point on a share nine times in ten, but another choice of orbitals often changes a share by 10 to 60% of itself, and typically moves a centre by 0.1 eV, or by 0.3 for an early metal's d and 0.7 for a metal's p."}, "notes": ["Our DFT code projects the states on free atoms' orbitals, made orthogonal by Löwdin's method, and our own script averages over energy, so counts and shares are approximate.", "A shell's centre is the mean energy of the middle 80% of its filled states, over all its element's atoms, and its marks are the means around their 10% and 90% points. Its count includes its share of the bonds, so a formally empty shell has one too.", "Energies are from the valence-band top, and states are counted down to −17 eV. A shell may have gaps between its marks, so its centre is a mean and needn't be a level. Weight in a distant band can pull a mark far out, and the centre too.", "The shares of the highest filled and the lowest empty state are means over any states that are degenerate with them. Those within 0.3 eV can differ, since a flatter band nearby can outweigh that state.", "The rest of the states lies in shells that aren't named, such as most elements' outer s, or in no orbital, as between the atoms. Most metals' empty p shells aren't projected on, so their neighbours' counts and shares take in part of that weight.", "These states are calculated without spin–orbit coupling, which would split Bi 6p, Se 4p and Tl 6p, and could mix or swap the make-up of the band edges.", "The remaining notes are on the crystal's structure and ground state.", "The ground state's two gaps alone don't show whether spin–orbit coupling has inverted the bands.", "Without spin–orbit coupling, the gap in r²SCAN+rVV10 of a compound of Pb, Bi or Po can be far wider than the real one, as it is in PbTe and Bi₂Te₃.", "With spin–orbit coupling a gap in r²SCAN+rVV10 is usually too narrow, unless the bands are inverted, so it needn't be nearer the real one than the gap without."], "structure": {"cell": {"a": 8.218, "c": 22.937}, "sites": [["Tl", "9d", 0.5, 0, 0.5], ["Bi", "9e", 0.5, 0, 0], ["Ti", "3a", 0, 0, 0], ["Se", "6c", 0, 0, 0.2594], ["Se", "18h", 0.1502, 0.8498, 0.0663]], "relaxed_in": "r²SCAN+rVV10", "starting_structure": "a calculated one from the Alexandria database"}, "values": {"filled_shells": {"Tl 6s": {"electrons_per_atom": 1.9, "centre_eV": -4.67, "lower_mark_eV": -6.0, "upper_mark_eV": -0.8}, "Tl 6p": {"electrons_per_atom": 1.0, "centre_eV": null, "lower_mark_eV": null, "upper_mark_eV": -1.2}, "Bi 6s": {"electrons_per_atom": 2.0, "centre_eV": -10.39, "lower_mark_eV": -13.8, "upper_mark_eV": -3.8}, "Bi 6p": {"electrons_per_atom": 2.3, "centre_eV": null, "lower_mark_eV": null, "upper_mark_eV": -1.9}, "Ti 3d": {"electrons_per_atom": 2.5, "centre_eV": -2.3, "lower_mark_eV": -6.0, "upper_mark_eV": -0.7}, "Se 4p": {"electrons_per_atom": 4.6, "centre_eV": -2.4, "lower_mark_eV": -4.9, "upper_mark_eV": -0.7}}, "shares_within_0.3_eV_of_the_valence_band_top_percent": {"Se 4p": 66, "Tl 6s": 17, "Ti 3d": 6, "Bi 6p": 3, "Bi 6s": 3, "Tl 6p": 2, "the rest": 3}, "shares_within_0.3_eV_of_the_conduction_band_bottom_percent": {"Ti 3d": 80, "Bi 6p": 11, "Se 4p": 3, "Tl 6p": 2, "the rest": 3}, "shares_of_the_highest_filled_state_percent": {"Se 4p": 69, "Tl 6s": 20, "Ti 3d": 4, "Bi 6p": 4, "Tl 6p": 1, "the rest": 3}, "shares_of_the_lowest_empty_state_percent": {"Tl 6p": 48, "Bi 6p": 28, "Se 4p": 3, "the rest": 20}}, "ground_state": {"method": "r²SCAN+rVV10", "program": "our DFT code", "energy_above_hull_meV_per_atom": 40, "magnetic_order": "none"}, "notes_on_the_results": {"notes": ["Part of Tl 6p lies far down, among the s bands, which pull its lower mark down to −13.1 eV, and can pull its centre too, which comes out at −4.78 eV, so neither is given as a value.", "Part of Bi 6p lies far down, among the s bands, which pull its lower mark down to −11.2 eV, and can pull its centre too, which comes out at −4.11 eV, so neither is given as a value."]}, "run_times": {"this_property": ["Our DFT code, r²SCAN+rVV10 single point with density of states (15 atoms, 5×5×5 k-mesh, 8×8×8 k-mesh for the density of states): 57 s on 16 vCPUs (Intel Xeon)."]}}